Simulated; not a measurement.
{"material": "amorphous Al₀.₇Sc₀.₃O₁.₅ on monolayer MoTe₂", "family": "amorphous insulators on monolayer channels", "design": {"channel": "MoTe2", "host": "Al", "guest": "Sc", "share": 0.3, "nitrogen": 0}, "what": "one periodic stack of amorphous Al₀.₇Sc₀.₃O₁.₅ and monolayer MoTe₂, with two interfaces", "formula": "Al45Mo12Sc19H8O100Te24", "method": "A stack is periodic, with one perfect trigonal prismatic sheet of 12 formula units between the two faces of a film of the insulator. The film was melted and quenched alone by the learned potential PET-MAD, with every mass set to 25 u, and four hydrogens on each face, which extra anions balance (two H₂O in an oxide). Restraints kept it within 21 Å, the anions apart, and each hydrogen on an anion near its face. That potential, with D3's dispersion, laid the sheet on the film and set the stack's height. Then r²SCAN+rVV10 relaxed its atoms for up to about eight steps at Γ, and r²SCAN at one other k-point lined up the sheet and the film's middle by the potentials at their atoms. The insulator's edges are medians over 6 cells of the glass alone, which PET-MAD quenched and r²SCAN relaxed. They are from PBE0 with 1/ε∞ of exact exchange, in one snapshot of PET-MAD's zero-point and 300 K vibrations. The sheet is cut from the 2H crystal, as r²SCAN+rVV10 relaxes that. Its edges are the free sheet's in HSE06, each moved as spin–orbit coupling moves r²SCAN's. The code is our DFT code, but for the crystal, the spin–orbit shifts and the glass's ε∞, which are VASP's.", "check_against_measurements": {"summary": "This method failed its check, against 20 barriers for holes by photoemission on MoS₂ and WS₂ of one or more layers. A change of insulator was 1.31 eV off (root mean square), where 0.5 was allowed and predicting no change gives 1.28. The values were 1.0 eV off, and the worst, one each of TiO₂ and ZnO, 2.5 eV. Three changes of channel on silica were 0.95 eV off, against 0.57. Six conduction edges by internal photoemission were from 0.4 eV too low to 1.4 eV too high. These figures are from before hydrogen was tethered to the anions in the melt. The channel's gap, which the barrier for electrons subtracts, is unchecked, as are the density, the permittivity and the bonds.", "properties": {}}, "caveats": ["The barriers rest on the dipoles of the film's faces, which the potential and the assumed amount of hydrogen set, and the standard errors leave that out. The potential feels no long-range field, and nothing keeps a film unpolarised. So a stack's barriers are for the film's middle, between faces whose own can differ by 2 eV. An insulator that is grown on a sheet may meet it quite differently, and its screening of the sheet's gap isn't included.", "A stack has a gap if r²SCAN gives it over 0.3 eV at its one k-point. The others are averaged in, and the mean is unsound if they are the majority.", "By our own rule, a cell is partly crystallised if its cations' strongest Bragg peak is over half a perfect crystal's. Glassy ones have 0.15 to 0.4 of it, and some lie between.", "The hybrid's gaps of these glasses can miss those of real films by about 2 eV either way. Silica's is 9.9 eV against a measured 8.9 (Afanas'ev and Stesmans, 2000).", "The quick quench leaves defects in some films, such as molecules of water, or silicon with under four anions."], "this_stack": {"electron_barrier_ev": 2.203, "hole_barrier_ev": 3.201, "r2scan_gap_at_one_k_point_ev": 1.53}, "mean_of_all_stacks": {"electron_barrier_ev": 1.855, "hole_barrier_ev": 3.55, "percent_with_a_gap": 100.0}, "partly_crystallised": false, "strongest_bragg_peak_of_the_cations": 0.159, "closest_pair_across_without_hydrogen": {"atoms": "Te–O", "angstrom": 3.15}, "hydrogens_on_no_anion": 0, "quench_ps": 14.7, "structure_from_learned_potential": {"lattice_angstrom": [[12.271, 0.0, 0.0], [-6.135, 10.627, 0.0], [0.0, 0.0, 25.754]], "sites_fractional": [["Mo", 0.1659, 0.6587, 0.0591], ["Te", 0.8343, 0.3265, 0.9902], ["Te", 0.8328, 0.3263, 0.1295], ["Mo", 0.3337, 0.9937, 0.0593], ["Te", 0.0003, 0.66, 0.9895], ["Te", 0.0005, 0.6593, 0.1292], ["Mo", 0.1657, 0.1576, 0.0609], ["Te", 0.8319, 0.8244, 0.9915], ["Te", 0.8343, 0.8265, 0.13], ["Mo", 0.3336, 0.4934, 0.0607], ["Te", 0.0002, 0.1595, 0.9912], ["Te", 0.9996, 0.1593, 0.1302], ["Mo", 0.5016, 0.827, 0.06], ["Te", 0.1671, 0.4917, 0.9902], ["Te", 0.1668, 0.4937, 0.1297], ["Mo", 0.5014, 0.326, 0.0599], ["Te", 0.1664, 0.9929, 0.9898], ["Te", 0.1676, 0.9919, 0.1301], ["Mo", 0.6662, 0.6588, 0.0611], ["Te", 0.3321, 0.3236, 0.9918], ["Te", 0.3342, 0.3256, 0.1299], ["Mo", 0.8331, 0.9928, 0.0605], ["Te", 0.501, 0.6599, 0.9913], ["Te", 0.5, 0.6601, 0.1303], ["Mo", 0.6667, 0.1594, 0.0595], ["Te", 0.3342, 0.8267, 0.9896], ["Te", 0.3324, 0.8242, 0.1277], ["Mo", 0.8339, 0.4936, 0.0597], ["Te", 0.5003, 0.1593, 0.9897], ["Te", 0.5008, 0.1597, 0.1291], ["Mo", 0.0011, 0.8264, 0.06], ["Te", 0.6668, 0.4937, 0.9902], ["Te", 0.6673, 0.4919, 0.1298], ["Mo", 0.0007, 0.3266, 0.0605], ["Te", 0.6675, 0.9925, 0.9898], ["Te", 0.6666, 0.9938, 0.13], ["O", 0.823, 0.8808, 0.6837], ["O", 0.0389, 0.8495, 0.6567], ["O", 0.9491, 0.9849, 0.891], ["O", 0.0359, 0.6146, 0.6761], ["O", 0.2135, 0.3973, 0.3344], ["Al", 0.8222, 0.9024, 0.5203], ["O", 0.652, 0.8238, 0.5122], ["Al", 0.2253, 0.8923, 0.7955], ["Sc", 0.4, 0.6589, 0.743], ["O", 0.7982, 0.9077, 0.7945], ["Al", 0.4898, 0.8251, 0.6153], ["Al", 0.5378, 0.0964, 0.574], ["O", 0.3798, 0.4988, 0.8883], ["O", 0.1419, 0.0708, 0.6963], ["Al", 0.5809, 0.9566, 0.3565], ["O", 0.9847, 0.1394, 0.6413], ["O", 0.0002, 0.4447, 0.5967], ["O", 0.9198, 0.6595, 0.5847], ["Sc", 0.0703, 0.3563, 0.7731], ["Sc", 0.385, 0.223, 0.6048], ["O", 0.2251, 0.4188, 0.6091], ["O", 0.2694, 0.3794, 0.4485], ["Al", 0.7098, 0.2571, 0.4725], ["O", 0.2333, 0.885, 0.3238], ["Sc", 0.6805, 0.2609, 0.6693], ["O", 0.1399, 0.2463, 0.7517], ["O", 0.1352, 0.0791, 0.4682], ["Al", 0.1714, 0.7263, 0.3455], ["Al", 0.9342, 0.7436, 0.3711], ["Al", 0.6202, 0.8459, 0.8111], ["O", 0.8321, 0.417, 0.7084], ["O", 0.4477, 0.9257, 0.5852], ["Al", 0.4792, 0.0157, 0.8232], ["Al", 0.3861, 0.9665, 0.296], ["O", 0.6995, 0.6547, 0.7619], ["O", 0.0945, 0.7346, 0.812], ["Al", 0.2102, 0.1513, 0.7566], ["O", 0.4681, 0.0098, 0.7551], ["Al", 0.833, 0.316, 0.586], ["O", 0.8706, 0.9012, 0.584], ["O", 0.5766, 0.2136, 0.4263], ["O", 0.1481, 0.8821, 0.529], ["O", 0.4179, 0.8113, 0.6763], ["Al", 0.9526, 0.6864, 0.6515], ["O", 0.8594, 0.2734, 0.6525], ["O", 0.0819, 0.4031, 0.699], ["O", 0.0582, 0.3025, 0.5227], ["O", 0.3946, 0.0109, 0.2324], ["O", 0.6681, 0.7613, 0.8616], ["O", 0.3705, 0.2682, 0.7667], ["O", 0.768, 0.1526, 0.4402], ["O", 0.4096, 0.6331, 0.4107], ["Al", 0.9097, 0.2066, 0.4898], ["Al", 0.9728, 0.4429, 0.6687], ["Al", 0.212, 0.045, 0.5232], ["O", 0.8309, 0.2824, 0.5202], ["Sc", 0.3473, 0.3687, 0.3404], ["O", 0.5049, 0.408, 0.5832], ["O", 0.8482, 0.039, 0.3089], ["Al", 0.5607, 0.6846, 0.5456], ["O", 0.5194, 0.4617, 0.4218], ["O", 0.5143, 0.9194, 0.4201], ["Sc", 0.2479, 0.0186, 0.3772], ["O", 0.8357, 0.0497, 0.5103], ["O", 0.0033, 0.6547, 0.3452], ["O", 0.4506, 0.8739, 0.3158], ["O", 0.6805, 0.3844, 0.3446], ["Al", 0.4638, 0.1408, 0.4796], ["O", 0.3815, 0.2634, 0.2818], ["Al", 0.0961, 0.9169, 0.7198], ["Sc", 0.6477, 0.5418, 0.3659], ["Al", 0.9386, 0.6954, 0.8028], ["O", 0.5735, 0.8285, 0.744], ["O", 0.4391, 0.1125, 0.3312], ["O", 0.3387, 0.3106, 0.6612], ["O", 0.2399, 0.6593, 0.8655], ["O", 0.2369, 0.5025, 0.7998], ["O", 0.1908, 0.5337, 0.5098], ["O", 0.0217, 0.633, 0.4912], ["Al", 0.1521, 0.6206, 0.8026], ["O", 0.3055, 0.7914, 0.4987], ["Al", 0.2576, 0.2292, 0.4464], ["O", 0.3317, 0.8937, 0.8407], ["Al", 0.8362, 0.8638, 0.8553], ["O", 0.2211, 0.6222, 0.3237], ["O", 0.1891, 0.7563, 0.5949], ["Al", 0.2997, 0.879, 0.5529], ["Sc", 0.6518, 0.9832, 0.4783], ["Al", 0.3604, 0.8755, 0.4403], ["O", 0.4897, 0.1538, 0.8466], ["O", 0.3425, 0.0109, 0.439], ["O", 0.8088, 0.7579, 0.343], ["O", 0.3716, 0.2291, 0.4882], ["O", 0.8225, 0.5369, 0.7866], ["Sc", 0.7277, 0.5375, 0.593], ["O", 0.6717, 0.1219, 0.3451], ["Sc", 0.8769, 0.1775, 0.3746], ["O", 0.6538, 0.8984, 0.6246], ["Al", 0.5306, 0.9356, 0.7188], ["O", 0.565, 0.0675, 0.5051], ["Al", 0.7954, 0.8961, 0.3481], ["Al", 0.8105, 0.8165, 0.7435], ["Sc", 0.8663, 0.4623, 0.3677], ["Al", 0.1319, 0.3953, 0.4631], ["O", 0.0075, 0.2555, 0.4306], ["O", 0.8911, 0.0029, 0.3976], ["O", 0.6898, 0.1448, 0.6007], ["Al", 0.8561, 0.5552, 0.471], ["O", 0.0081, 0.4825, 0.7979], ["O", 0.368, 0.0572, 0.5424], ["Al", 0.1267, 0.4691, 0.352], ["O", 0.6848, 0.2669, 0.7815], ["O", 0.8779, 0.2493, 0.7823], ["Sc", 0.2195, 0.7515, 0.6786], ["Sc", 0.7956, 0.0867, 0.6465], ["O", 0.8279, 0.6098, 0.4096], ["O", 0.5925, 0.2717, 0.5183], ["O", 0.2479, 0.6805, 0.7458], ["O", 0.7476, 0.3888, 0.6102], ["Sc", 0.5459, 0.4071, 0.5033], ["O", 0.633, 0.8448, 0.3512], ["O", 0.7333, 0.532, 0.5132], ["Sc", 0.5362, 0.2915, 0.8029], ["Al", 0.3346, 0.5879, 0.8512], ["Al", 0.4344, 0.3851, 0.7169], ["O", 0.0533, 0.8974, 0.39], ["O", 0.1932, 0.1077, 0.582], ["Al", 0.6822, 0.6348, 0.8312], ["O", 0.2112, 0.8721, 0.7259], ["O", 0.7938, 0.6141, 0.6705], ["Sc", 0.1393, 0.2829, 0.6702], ["Al", 0.5937, 0.2116, 0.3592], ["O", 0.4626, 0.706, 0.8187], ["Al", 0.85, 0.3957, 0.7757], ["O", 0.6277, 0.0036, 0.8221], ["O", 0.4841, 0.5487, 0.509], ["Al", 0.7422, 0.8184, 0.6266], ["Sc", 0.4385, 0.6818, 0.3411], ["O", 0.8207, 0.4091, 0.4416], ["O", 0.8974, 0.8538, 0.4788], ["O", 0.5743, 0.4736, 0.843], ["O", 0.2775, 0.1988, 0.3813], ["Al", 0.4214, 0.5223, 0.4469], ["O", 0.9563, 0.3689, 0.3444], ["Sc", 0.0338, 0.0058, 0.6268], ["Al", 0.1717, 0.64, 0.4662], ["O", 0.8492, 0.7237, 0.8501], ["Sc", 0.4078, 0.4965, 0.6208], ["O", 0.4451, 0.6756, 0.5899], ["O", 0.6831, 0.0789, 0.71], ["O", 0.5866, 0.4014, 0.7228], ["Al", 0.9908, 0.9657, 0.4348], ["O", 0.5021, 0.5474, 0.3282], ["Al", 0.1226, 0.4351, 0.5648], ["O", 0.224, 0.7543, 0.4105], ["O", 0.4311, 0.528, 0.7022], ["Al", 0.0594, 0.7252, 0.5503], ["O", 0.1745, 0.0069, 0.7876], ["O", 0.6533, 0.6679, 0.5965], ["O", 0.5021, 0.1703, 0.63], ["O", 0.9511, 0.8066, 0.7541], ["Al", 0.7185, 0.1385, 0.7771], ["Al", 0.7357, 0.5362, 0.7292], ["O", 0.1249, 0.5078, 0.4193], ["H", 0.3642, 0.9451, 0.2068], ["H", 0.4062, 0.2017, 0.2962], ["H", 0.8065, 0.0392, 0.2773], ["H", 0.3973, 0.2716, 0.2451], ["H", 0.3161, 0.4203, 0.9026], ["H", 0.9923, 0.0652, 0.8741], ["H", 0.2826, 0.7543, 0.8655], ["H", 0.5006, 0.4664, 0.8616]]}, "structure_after_r2scan": {"lattice_angstrom": [[12.271, 0.0, 0.0], [-6.135, 10.627, 0.0], [0.0, 0.0, 25.754]], "sites_fractional": [["Mo", 0.1592, 0.6529, 0.0592], ["Te", 0.843, 0.3365, 0.9961], ["Te", 0.8415, 0.3368, 0.1238], ["Mo", 0.3428, 0.0197, 0.0595], ["Te", 0.0093, 0.6698, 0.9861], ["Te", 0.0093, 0.6697, 0.1323], ["Mo", 0.159, 0.1523, 0.0606], ["Te", 0.8404, 0.8343, 0.9969], ["Te", 0.843, 0.8361, 0.1237], ["Mo", 0.3422, 0.5184, 0.0609], ["Te", 0.0095, 0.171, 0.988], ["Te", 0.0082, 0.1686, 0.1334], ["Mo", 0.5256, 0.8368, 0.0603], ["Te", 0.1753, 0.5007, 0.9878], ["Te", 0.1752, 0.5036, 0.1333], ["Mo", 0.5258, 0.3367, 0.0594], ["Te", 0.1758, 0.0035, 0.9865], ["Te", 0.176, 0.0017, 0.1329], ["Mo", 0.6594, 0.6534, 0.0606], ["Te", 0.3409, 0.3344, 0.9979], ["Te", 0.3432, 0.3351, 0.1241], ["Mo", 0.8424, 0.0181, 0.06], ["Te", 0.5086, 0.6701, 0.9881], ["Te", 0.5093, 0.6701, 0.1336], ["Mo", 0.6605, 0.1544, 0.0597], ["Te", 0.3432, 0.8367, 0.9956], ["Te", 0.3412, 0.8348, 0.1213], ["Mo", 0.8428, 0.5192, 0.0595], ["Te", 0.5096, 0.1697, 0.9863], ["Te", 0.5103, 0.1715, 0.1322], ["Mo", 0.025, 0.8362, 0.0594], ["Te", 0.676, 0.5042, 0.9867], ["Te", 0.6762, 0.5023, 0.1327], ["Mo", 0.0241, 0.3362, 0.061], ["Te", 0.676, 0.0025, 0.9869], ["Te", 0.6762, 0.0041, 0.1329], ["O", 0.8191, 0.88, 0.6843], ["O", 0.0357, 0.8459, 0.6571], ["O", 0.9509, 0.9869, 0.8914], ["O", 0.0339, 0.6105, 0.676], ["O", 0.2075, 0.3921, 0.3346], ["Al", 0.8201, 0.8985, 0.5205], ["O", 0.6501, 0.8202, 0.5121], ["Al", 0.2213, 0.8896, 0.7961], ["Sc", 0.3991, 0.6592, 0.7436], ["O", 0.7965, 0.9093, 0.7957], ["Al", 0.4879, 0.8233, 0.6158], ["Al", 0.5368, 0.0934, 0.5737], ["O", 0.3797, 0.4949, 0.8872], ["O", 0.1425, 0.069, 0.6957], ["Al", 0.578, 0.9538, 0.356], ["O", 0.9844, 0.1347, 0.6418], ["O", 0.0009, 0.4435, 0.5959], ["O", 0.9179, 0.6575, 0.5851], ["Sc", 0.0671, 0.3523, 0.774], ["Sc", 0.3834, 0.2192, 0.6064], ["O", 0.2241, 0.416, 0.6086], ["O", 0.2684, 0.3776, 0.448], ["Al", 0.7076, 0.2531, 0.4721], ["O", 0.2306, 0.8818, 0.3237], ["Sc", 0.6832, 0.2548, 0.6681], ["O", 0.1383, 0.2434, 0.7515], ["O", 0.132, 0.0772, 0.4678], ["Al", 0.1691, 0.7235, 0.3453], ["Al", 0.9317, 0.741, 0.3713], ["Al", 0.6179, 0.8466, 0.8124], ["O", 0.8339, 0.4058, 0.7075], ["O", 0.4466, 0.9232, 0.5846], ["Al", 0.4767, 0.0169, 0.8233], ["Al", 0.3827, 0.9627, 0.2952], ["O", 0.695, 0.6583, 0.7632], ["O", 0.0915, 0.7317, 0.8118], ["Al", 0.2086, 0.1489, 0.7566], ["O", 0.4686, 0.0149, 0.7551], ["Al", 0.834, 0.3129, 0.5849], ["O", 0.8685, 0.8979, 0.5843], ["O", 0.5745, 0.2094, 0.4255], ["O", 0.1474, 0.8823, 0.5291], ["O", 0.4171, 0.8141, 0.6766], ["Al", 0.9499, 0.6822, 0.6521], ["O", 0.8627, 0.2683, 0.6497], ["O", 0.082, 0.4005, 0.6993], ["O", 0.0568, 0.3003, 0.5219], ["O", 0.3894, 0.0025, 0.2313], ["O", 0.6674, 0.7648, 0.8634], ["O", 0.3679, 0.2664, 0.7674], ["O", 0.7669, 0.1492, 0.4394], ["O", 0.4082, 0.6325, 0.412], ["Al", 0.9085, 0.2029, 0.4887], ["Al", 0.9732, 0.4386, 0.6683], ["Al", 0.214, 0.0459, 0.5223], ["O", 0.8291, 0.2775, 0.5194], ["Sc", 0.342, 0.3641, 0.3386], ["O", 0.5032, 0.4034, 0.5836], ["O", 0.8467, 0.0345, 0.3087], ["Al", 0.5579, 0.6821, 0.5463], ["O", 0.5204, 0.4623, 0.4236], ["O", 0.5125, 0.9169, 0.4198], ["Sc", 0.2469, 0.0169, 0.3763], ["O", 0.8349, 0.0459, 0.5094], ["O", 0.0006, 0.6524, 0.3453], ["O", 0.4468, 0.8702, 0.3161], ["O", 0.6765, 0.3825, 0.3453], ["Al", 0.4627, 0.138, 0.479], ["O", 0.3793, 0.2628, 0.2791], ["Al", 0.0935, 0.915, 0.7201], ["Sc", 0.6453, 0.5404, 0.3666], ["Al", 0.9359, 0.6946, 0.8029], ["O", 0.5709, 0.8304, 0.7453], ["O", 0.4357, 0.109, 0.3304], ["O", 0.3378, 0.3094, 0.662], ["O", 0.239, 0.6579, 0.8658], ["O", 0.2333, 0.5019, 0.8002], ["O", 0.1904, 0.5315, 0.509], ["O", 0.0196, 0.6314, 0.4913], ["Al", 0.1508, 0.6177, 0.803], ["O", 0.3032, 0.7892, 0.4984], ["Al", 0.2547, 0.2267, 0.4457], ["O", 0.3301, 0.8931, 0.8401], ["Al", 0.8356, 0.8654, 0.8569], ["O", 0.218, 0.6184, 0.3239], ["O", 0.1873, 0.7552, 0.5949], ["Al", 0.2984, 0.8773, 0.5529], ["Sc", 0.6506, 0.9797, 0.4777], ["Al", 0.3583, 0.8721, 0.4399], ["O", 0.4862, 0.1545, 0.847], ["O", 0.3404, 0.0079, 0.4385], ["O", 0.8043, 0.7533, 0.3438], ["O", 0.3673, 0.2237, 0.4876], ["O", 0.8214, 0.5378, 0.7839], ["Sc", 0.7258, 0.5326, 0.5934], ["O", 0.6691, 0.1192, 0.3447], ["Sc", 0.8746, 0.1749, 0.3736], ["O", 0.6522, 0.8957, 0.6242], ["Al", 0.5288, 0.9377, 0.7195], ["O", 0.5655, 0.0661, 0.5044], ["Al", 0.7919, 0.8924, 0.3483], ["Al", 0.8091, 0.8197, 0.7448], ["Sc", 0.8633, 0.4604, 0.3679], ["Al", 0.1301, 0.3932, 0.4625], ["O", 0.0064, 0.2529, 0.4296], ["O", 0.887, 0.9985, 0.3979], ["O", 0.6882, 0.1412, 0.6006], ["Al", 0.8535, 0.5524, 0.4715], ["O", 0.0056, 0.4803, 0.7983], ["O", 0.3687, 0.0552, 0.5421], ["Al", 0.1222, 0.4655, 0.3519], ["O", 0.6859, 0.2683, 0.7839], ["O", 0.8774, 0.2455, 0.7822], ["Sc", 0.2171, 0.7497, 0.6791], ["Sc", 0.7962, 0.0822, 0.647], ["O", 0.826, 0.6068, 0.4099], ["O", 0.5909, 0.2694, 0.5174], ["O", 0.2467, 0.6799, 0.7461], ["O", 0.7485, 0.3857, 0.609], ["Sc", 0.5433, 0.4039, 0.5037], ["O", 0.63, 0.8419, 0.3512], ["O", 0.7304, 0.5291, 0.5134], ["Sc", 0.5355, 0.2927, 0.8037], ["Al", 0.3325, 0.5848, 0.8517], ["Al", 0.4305, 0.3843, 0.7183], ["O", 0.051, 0.8954, 0.3897], ["O", 0.194, 0.1068, 0.5816], ["Al", 0.6779, 0.6368, 0.8329], ["O", 0.2085, 0.8699, 0.7263], ["O", 0.7908, 0.6102, 0.671], ["Sc", 0.138, 0.2806, 0.6705], ["Al", 0.5903, 0.2087, 0.3584], ["O", 0.4621, 0.7019, 0.8191], ["Al", 0.8488, 0.3961, 0.7751], ["O", 0.6246, 0.0037, 0.8228], ["O", 0.4797, 0.5449, 0.5105], ["Al", 0.7403, 0.8153, 0.6271], ["Sc", 0.4351, 0.6788, 0.3419], ["O", 0.8174, 0.4063, 0.4418], ["O", 0.8948, 0.8496, 0.4786], ["O", 0.5721, 0.4744, 0.8429], ["O", 0.2772, 0.1974, 0.3808], ["Al", 0.4199, 0.521, 0.4478], ["O", 0.9516, 0.3657, 0.3445], ["Sc", 0.0344, 0.003, 0.6259], ["Al", 0.1692, 0.6374, 0.4661], ["O", 0.8456, 0.723, 0.8499], ["Sc", 0.4069, 0.4931, 0.6208], ["O", 0.4426, 0.6733, 0.591], ["O", 0.6826, 0.0801, 0.7103], ["O", 0.5833, 0.4037, 0.7243], ["Al", 0.988, 0.9626, 0.4349], ["O", 0.4959, 0.5434, 0.3297], ["Al", 0.1226, 0.4331, 0.5642], ["O", 0.2219, 0.751, 0.4102], ["O", 0.4278, 0.5269, 0.7025], ["Al", 0.0577, 0.7251, 0.5504], ["O", 0.1703, 0.0041, 0.7875], ["O", 0.6506, 0.6647, 0.597], ["O", 0.5025, 0.1678, 0.63], ["O", 0.9476, 0.8061, 0.7544], ["Al", 0.7176, 0.1387, 0.7783], ["Al", 0.7276, 0.542, 0.7307], ["O", 0.1203, 0.5047, 0.419], ["H", 0.3653, 0.9366, 0.2059], ["H", 0.4028, 0.2004, 0.2926], ["H", 0.8096, 0.0363, 0.2761], ["H", 0.3883, 0.268, 0.2418], ["H", 0.3215, 0.4203, 0.9058], ["H", 0.0013, 0.0653, 0.8737], ["H", 0.2807, 0.7521, 0.867], ["H", 0.4971, 0.4656, 0.8614]]}, "definitions": "The barrier for holes is the channel's valence edge less the insulator's, and that for electrons is the insulator's conduction edge less the channel's. By our own rule, the glass's valence edge passes over one filled level for every 20 anions, which in oxides usually puts it 0.2 to 0.7 eV under the highest, and with nitrogen can put it further. Its conduction edge passes over up to as many empty levels that are spread over fewer than ten atoms.", "run_times": ["r²SCAN and HSE06 on the channel in our DFT code, 2 runs (3 to 12 atoms): 17 to 235 s each on 16 vCPUs (AMD EPYC, Intel Xeon).", "melt, quench and vibrations of the glass with PET-MAD, 6 runs (115 atoms): 1,125 to 2,298 s each on 4 vCPUs (AMD EPYC, Intel Xeon).", "r²SCAN relaxation of the glass in our DFT code, 6 runs (115 atoms): 76 to 217 s each on 16 vCPUs (AMD EPYC, Intel Xeon).", "levels of the glass in our DFT code, once with HSE06 and twice with dielectric-dependent PBE0, 6 runs (115 atoms): 185 to 466 s each on 16 vCPUs (AMD EPYC, Intel Xeon).", "melt and quench of the film with PET-MAD, 16 runs (172 atoms): 2,615 to 3,579 s each on 4 vCPUs (AMD EPYC).", "relaxation of the sheet on the film with PET-MAD and D3, 16 runs (208 atoms): 387 to 1,013 s each on 4 vCPUs (AMD EPYC, Intel Xeon).", "r²SCAN+rVV10 relaxation of the stack in our DFT code, 16 runs (208 atoms): 104 to 449 s each on 16 vCPUs (AMD EPYC, Intel Xeon)."]}